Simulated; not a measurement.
{"material": "amorphous SiO₂/largely crystalline HfO₂ with an oxide layer of 75% Dy and 25% Y", "family": "dipole layers between amorphous silica and largely crystalline hafnia", "design": {"dopant": "Y", "codopant": "Dy", "share": 75}, "added_cations_1e14_per_cm2": {"Dy": 5.44, "Y": 1.81}, "method": "Learned potentials made this structure. NEP89 quenched the two films, and PET-MAD relaxed them, and then, with every mass set to 25 u, melted the middle of the stack at 5000 K, held it at 3200 K for 4.5 ps, cooled it to 1400 K in 9 ps and then to 100 K, and relaxed it. r²SCAN in our DFT code at 500 eV (PAW, Γ point, dipole correction) then relaxed it for up to 12 steps, towards 0.12 eV/Å. Atoms tagged 0 stayed where the potentials put them, and those tagged 2 moved as one body. The undoped stacks' and crystalline oxides' values were calculated beforehand in our DFT code, with the same PAW files. A threshold shift is the vacuum step of a blank, which is the same stack with a layer of HfO₂, less this stack's. The learned potential is poor for open 4f shells, so it melted Y in place of Dy, and only the DFT relaxation tells the two apart. There Dy is trivalent, with its 4f electrons held in the core, so their levels are left out of the gap.", "check_against_measurements": "This method missed its check: for six elements, differences between mean shifts were 0.32 V off, where 0.25 was allowed and predicting no change gives 0.44. That supports a large change's direction, and not its size. The other quantities are unchecked. Measured with Dy alone, in other stacks: about −0.25 V from a 1 nm cap, of which an unknown share reached the interface (Van Elshocht et al., Journal of Vacuum Science and Technology B 27, 209, 2009). Measured with Y alone, in other stacks: −0.14 V for 0.1 nm of its oxide, and −0.22 V for 0.7 nm (Zheng et al., IEEE Transactions on Electron Devices, 2022).", "limits": "There is no silicon channel, gate metal or fixed charge, and the layer was put at the interface by hand. The potentials have no explicit long-range electrostatics. PET-MAD's energies favour large dipoles more than r²SCAN's do, so it probably exaggerates differences between layers. The slab's free faces can set its gap. The melt's height is fixed by an assumed volume for each oxide, which the added thickness mostly repeats.", "note": "This is one small glass. Its step scatters from glass to glass by 0.6 to 1.2 V, depending on the layer, so only the mean of many is a prediction. A state's shares are as our DFT code divides it among the atoms, and another division would give other shares.", "caution": "Some of these results are doubtful; see the notes after them.", "zero_of_the_shifts": "The blank only adds HfO₂ to HfO₂, which should shift nothing, yet its vacuum step lies 0.26 ± 0.05 V from that of the stack with no layer, for an unknown cause. So the zero of these shifts is unsure by about that much, and those from the blank were mostly more negative than the measured ones.", "threshold_shift_of_all_cells_V": {"mean": -0.321, "standard_error": 0.068, "cells": 128, "mean_from_the_stack_with_no_layer": -0.056}, "r2SCAN": {"vacuum_step_hafnia_less_silica_eV": -1.458, "slab_gap_eV": 4.172, "highest_filled_state_shares": {"O": 0.95, "Si": 0.03, "Hf": 0.0, "Dy": 0.01, "Y": 0.01}, "lowest_empty_state_shares": {"O": 0.44, "Si": 0.0, "Hf": 0.52, "Dy": 0.03, "Y": 0.01}, "threshold_shift_V": 0.431, "largest_force_left_eV_per_angstrom": 0.495, "dopants": {"Dy": {"effective_coordination_number": 4.93, "oxygen_bond_angstrom": 2.24, "share_of_its_oxygens_on_Si": 0.35, "share_of_its_oxygens_on_Hf": 0.69}, "Y": {"effective_coordination_number": 5.4, "oxygen_bond_angstrom": 2.247, "share_of_its_oxygens_on_Si": 0.36, "share_of_its_oxygens_on_Hf": 0.64}}, "Si_O_Si_bridges": 43, "oxygens_on_one_Si": 10, "O_O_bonds": 0}, "structure_from_the_learned_potentials": {"cell_angstrom": [10.5, 10.5, 29.0], "elements": "O Si O Si O O O O O O Si O Si O O O O Si O Si O O O Si O O Si O O O O Si Si Si O O Si O Si O O O O O O O Si Si Si O Si O Si Si O Si O O O O Si O Si Si O O O O O O Si O O Hf O O O O O O O Hf O O Hf O O Hf Hf Hf Hf O O O O O Hf O O O O O Hf O Hf Hf Hf O Hf O Hf Hf O O O Hf O Hf Hf O O O O Hf O O O O O O Hf O O Hf O O Hf O O Hf Hf O O O O Dy Dy Dy Dy O O O O O O O O Dy O Y O Y O Dy", "tags": "10001100010110110101101110011001111100011100111000100111100001000000010011211212221112221112221121211221212112211211211221221222211222112112221111111111111111111111", "positions_angstrom": [[1.66, 3.506, 9.921], [8.499, 0.38, 6.314], [6.005, 5.307, 7.907], [9.253, 5.872, 6.849], [6.998, 1.114, 12.545], [6.961, 3.741, 9.847], [2.183, 1.842, 8.095], [8.112, 10.235, 7.758], [0.698, 2.908, 6.175], [6.297, 8.891, 9.078], [9.8, 2.844, 7.022], [9.223, 5.092, 10.0], [1.059, 2.156, 9.217], [5.594, 0.103, 7.288], [2.228, 4.306, 14.319], [8.771, 0.043, 10.776], [1.512, 9.627, 7.764], [6.326, 8.097, 10.478], [10.091, 1.973, 8.358], [9.092, 6.696, 9.763], [4.32, 3.898, 9.5], [7.318, 10.379, 5.302], [6.535, 0.817, 9.799], [3.054, 4.25, 10.456], [8.029, 4.557, 12.247], [7.854, 5.862, 6.017], [1.434, 7.113, 6.0], [0.054, 8.485, 13.041], [2.853, 8.457, 9.688], [1.994, 0.681, 5.735], [9.397, 4.352, 7.388], [0.644, 7.372, 12.048], [9.854, 1.152, 11.267], [0.751, 4.987, 13.946], [0.518, 5.828, 12.597], [4.903, 7.421, 10.853], [5.011, 2.874, 6.1], [5.503, 6.865, 5.799], [4.252, 7.87, 5.807], [7.64, 7.14, 10.416], [2.285, 7.604, 11.972], [0.738, 1.127, 10.44], [9.069, 6.907, 8.113], [4.816, 9.271, 5.091], [10.322, 7.386, 10.598], [2.839, 5.848, 10.171], [7.158, 5.323, 13.478], [2.5, 8.381, 8.156], [2.096, 2.129, 6.491], [8.59, 2.023, 6.292], [3.278, 7.289, 10.723], [5.71, 4.23, 5.518], [5.738, 3.947, 8.783], [8.291, 4.016, 10.734], [9.084, 2.628, 11.102], [7.213, 0.276, 11.19], [10.419, 3.595, 13.978], [1.685, 7.072, 7.62], [0.053, 6.23, 5.882], [9.991, 10.393, 6.008], [1.025, 9.971, 6.234], [3.47, 3.943, 11.955], [6.66, 10.376, 8.47], [6.28, 5.552, 6.306], [3.852, 8.416, 7.274], [5.303, 1.534, 5.218], [3.381, 3.003, 6.065], [5.571, 2.79, 7.644], [1.128, 8.597, 5.405], [0.583, 5.962, 15.236], [5.718, 0.02, 5.665], [2.946, 6.941, 5.314], [2.924, 0.048, 17.681], [8.22, 0.987, 16.433], [6.351, 9.162, 22.089], [4.595, 5.709, 20.199], [9.267, 10.369, 17.878], [6.348, 3.915, 22.09], [9.958, 1.446, 15.455], [8.101, 3.589, 23.901], [8.101, 8.84, 23.902], [4.599, 5.03, 22.384], [6.601, 0.381, 17.87], [0.964, 7.575, 19.34], [6.421, 6.472, 19.772], [9.85, 9.163, 22.086], [1.107, 1.147, 23.849], [8.099, 10.278, 22.376], [1.442, 2.342, 15.068], [2.953, 0.906, 19.542], [10.463, 9.998, 14.389], [9.853, 1.189, 21.894], [4.601, 1.147, 23.848], [2.847, 3.916, 22.091], [8.028, 2.96, 16.612], [8.392, 10.047, 14.841], [4.601, 10.277, 22.376], [4.602, 0.018, 20.328], [1.098, 3.587, 23.909], [6.845, 3.02, 19.429], [0.993, 5.19, 20.267], [6.35, 6.439, 21.899], [2.849, 7.693, 23.48], [8.127, 5.252, 20.232], [2.849, 2.44, 23.476], [0.825, 3.831, 18.616], [9.85, 2.443, 23.477], [4.517, 1.83, 18.486], [9.834, 6.512, 19.813], [1.096, 8.84, 23.903], [1.1, 5.028, 22.383], [7.942, 4.088, 18.229], [6.634, 5.66, 17.95], [2.852, 1.193, 21.888], [8.311, 7.781, 19.742], [2.74, 6.368, 19.606], [4.596, 3.587, 23.904], [7.61, 9.179, 18.505], [4.596, 0.891, 16.587], [9.853, 3.912, 22.09], [8.093, 1.15, 23.846], [9.547, 2.964, 18.907], [1.106, 6.4, 23.852], [1.099, 10.279, 22.375], [5.824, 8.159, 18.884], [2.854, 6.443, 21.896], [2.848, 9.168, 22.094], [9.85, 6.439, 21.899], [8.102, 6.399, 23.854], [1.67, 0.421, 14.625], [6.16, 1.258, 19.703], [6.348, 1.19, 21.89], [4.601, 8.837, 23.902], [6.351, 7.691, 23.481], [7.905, 0.077, 20.194], [1.518, 2.304, 19.57], [9.85, 7.695, 23.478], [2.628, 4.85, 18.404], [9.719, 5.541, 17.994], [6.348, 2.442, 23.474], [8.102, 5.029, 22.381], [4.6, 6.396, 23.858], [3.545, 2.177, 15.505], [1.269, 10.244, 19.988], [5.803, 6.014, 13.027], [5.292, 7.461, 16.76], [6.413, 9.944, 14.122], [8.44, 2.583, 13.719], [9.248, 6.975, 15.987], [10.004, 0.985, 12.847], [7.544, 8.17, 16.791], [4.934, 9.468, 15.739], [0.202, 8.686, 16.004], [6.696, 3.906, 14.196], [4.375, 5.85, 15.567], [8.167, 6.204, 14.359], [1.234, 3.403, 16.733], [1.444, 9.007, 17.758], [6.39, 1.174, 15.393], [9.964, 1.013, 19.68], [6.569, 9.29, 11.639], [4.496, 4.397, 13.816], [3.088, 7.365, 17.779], [2.481, 5.478, 16.345]]}, "structure_after_r2SCAN": {"cell_angstrom": [10.5, 10.5, 29.0], "elements": "O Si O Si O O O O O O Si O Si O O O O Si O Si O O O Si O O Si O O O O Si Si Si O O Si O Si O O O O O O O Si Si Si O Si O Si Si O Si O O O O Si O Si Si O O O O O O Si O O Hf O O O O O O O Hf O O Hf O O Hf Hf Hf Hf O O O O O Hf O O O O O Hf O Hf Hf Hf O Hf O Hf Hf O O O Hf O Hf Hf O O O O Hf O O O O O O Hf O O Hf O O Hf O O Hf Hf O O O O Dy Dy Dy Dy O O O O O O O O Dy O Y O Y O Dy", "tags": "10001100010110110101101110011001111100011100111000100111100001000000010011211212221112221112221121211221212112211211211221221222211222112112221111111111111111111111", "positions_angstrom": [[1.611, 3.626, 9.756], [8.499, 0.38, 6.314], [6.005, 5.307, 7.907], [9.253, 5.872, 6.849], [6.759, 1.162, 12.495], [6.992, 3.667, 9.761], [2.183, 1.842, 8.095], [8.112, 10.235, 7.758], [0.698, 2.908, 6.175], [6.23, 8.911, 9.06], [9.8, 2.844, 7.022], [9.148, 5.135, 10.09], [1.045, 2.211, 9.19], [5.594, 0.103, 7.288], [1.702, 4.239, 14.171], [8.852, 0.166, 11.12], [1.512, 9.627, 7.764], [6.261, 8.145, 10.467], [10.091, 1.973, 8.358], [9.012, 6.722, 9.758], [4.339, 3.955, 9.545], [7.318, 10.379, 5.302], [6.668, 0.823, 9.786], [3.008, 4.19, 10.461], [7.598, 4.587, 12.168], [7.854, 5.862, 6.017], [1.434, 7.113, 6.0], [-0.18, 8.573, 13.002], [2.809, 8.393, 9.695], [1.994, 0.681, 5.735], [9.397, 4.352, 7.388], [0.464, 7.475, 12.019], [9.954, 1.328, 11.458], [0.281, 4.999, 13.817], [0.253, 5.923, 12.501], [4.823, 7.594, 10.968], [5.011, 2.874, 6.1], [5.503, 6.865, 5.799], [4.252, 7.87, 5.807], [7.532, 7.136, 10.374], [2.108, 7.714, 11.993], [0.742, 1.277, 10.485], [9.069, 6.907, 8.113], [4.816, 9.271, 5.091], [10.211, 7.506, 10.539], [2.857, 5.817, 10.416], [6.539, 5.323, 13.282], [2.5, 8.381, 8.156], [2.096, 2.129, 6.491], [8.59, 2.023, 6.292], [3.204, 7.312, 10.837], [5.71, 4.23, 5.518], [5.738, 3.947, 8.783], [8.185, 4.052, 10.769], [9.026, 2.72, 11.275], [7.238, 0.32, 11.226], [9.831, 3.701, 13.839], [1.685, 7.072, 7.62], [0.053, 6.23, 5.882], [9.991, 10.393, 6.008], [1.025, 9.971, 6.234], [3.224, 3.565, 11.886], [6.66, 10.376, 8.47], [6.28, 5.552, 6.306], [3.852, 8.416, 7.274], [5.303, 1.534, 5.218], [3.381, 3.003, 6.065], [5.571, 2.79, 7.644], [1.128, 8.597, 5.405], [0.015, 5.937, 15.115], [5.718, 0.02, 5.665], [2.946, 6.941, 5.314], [2.424, -0.209, 17.587], [7.434, 0.956, 16.245], [5.589, 9.111, 21.884], [3.842, 5.684, 19.985], [8.509, 10.36, 17.649], [5.587, 3.864, 21.885], [9.085, 1.465, 15.17], [7.34, 3.538, 23.696], [7.339, 8.79, 23.697], [3.837, 4.978, 22.179], [5.821, 0.287, 17.641], [0.224, 7.504, 19.08], [5.673, 6.452, 19.58], [9.088, 9.112, 21.88], [0.346, 1.096, 23.644], [7.338, 10.227, 22.17], [0.746, 2.169, 14.873], [2.233, 0.825, 19.327], [9.783, 9.866, 14.448], [9.091, 1.138, 21.689], [3.84, 1.096, 23.643], [2.085, 3.865, 21.886], [7.266, 2.894, 16.528], [7.73, 9.897, 14.68], [3.839, 10.226, 22.171], [3.864, -0.031, 20.137], [0.336, 3.536, 23.704], [6.022, 2.97, 19.309], [0.227, 5.118, 20.054], [5.588, 6.388, 21.694], [2.088, 7.642, 23.275], [7.375, 5.209, 20.04], [2.087, 2.389, 23.271], [0.046, 3.772, 18.356], [9.088, 2.392, 23.272], [3.771, 1.778, 18.264], [9.105, 6.452, 19.603], [0.334, 8.789, 23.698], [0.338, 4.977, 22.178], [7.161, 4.01, 18.143], [5.902, 5.607, 17.785], [2.09, 1.142, 21.683], [7.592, 7.738, 19.553], [1.981, 6.291, 19.392], [3.834, 3.536, 23.699], [6.903, 9.102, 18.286], [3.892, 0.722, 16.408], [9.091, 3.861, 21.884], [7.331, 1.099, 23.641], [8.788, 2.926, 18.811], [0.344, 6.349, 23.647], [0.337, 10.228, 22.17], [5.104, 8.129, 18.676], [2.093, 6.392, 21.691], [2.086, 9.116, 21.889], [9.088, 6.388, 21.694], [7.34, 6.348, 23.649], [0.784, 0.202, 15.447], [5.413, 1.174, 19.499], [5.586, 1.139, 21.685], [3.839, 8.786, 23.697], [5.589, 7.64, 23.276], [7.157, 0.024, 19.976], [0.766, 2.205, 19.225], [9.088, 7.644, 23.273], [1.881, 4.739, 18.24], [8.966, 5.427, 17.802], [5.586, 2.391, 23.269], [7.34, 4.978, 22.176], [3.838, 6.345, 23.653], [2.856, 1.984, 15.215], [0.539, 10.169, 19.732], [5.098, 5.694, 12.768], [4.637, 7.38, 16.55], [5.799, 9.897, 13.896], [7.913, 2.7, 13.668], [8.522, 6.743, 15.876], [10.39, 1.148, 13.0], [6.866, 8.038, 16.625], [4.312, 9.362, 15.488], [-0.662, 8.463, 15.9], [6.263, 3.961, 14.164], [3.815, 5.691, 15.443], [7.382, 6.412, 14.098], [0.506, 3.3, 16.48], [0.765, 8.959, 17.482], [5.673, 1.12, 15.154], [9.239, 0.943, 19.469], [6.597, 9.324, 11.604], [3.979, 4.093, 13.823], [2.386, 7.246, 17.55], [1.893, 5.37, 16.189]]}, "notes_on_the_results": {"known_limit": "Where our DFT code holds a lanthanide's 4f shell in the core, it uses pslibrary's PAW files with an added f projector. That projector was set by agreement with VASP, so a repeat in VASP isn't wholly independent. "}, "run_times": ["melt and quench of 2 cells with the learned potential PET-MAD, 64 runs (164 atoms): 2,912 to 4,964 s each on 4 vCPUs (AMD EPYC, Intel Xeon).", "r²SCAN relaxation in our DFT code, 128 runs (164 atoms): 131 to 1,145 s each on 16 vCPUs (AMD EPYC, Intel Xeon).", "HSE06 single point in our DFT code, 4 runs (164 atoms): 548 to 1,209 s each on 16 vCPUs (AMD EPYC, Intel Xeon)."]}